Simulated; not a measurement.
{"formula": "Ca2SnO4", "space_group": "Pbam", "property": "core-level shift in X-ray photoemission", "of": {"line": "Sn 3d", "reference": "white tin, in space group 141"}, "method": {"name": "r²SCAN without spin–orbit coupling, with a core electron taken out of one atom in a supercell of 56 atoms, and the valence electrons relaxed (ΔSCF). Our own script subtracts the reference crystal's result", "program": "VASP 6.6.1, with our DFT code and pydefect 0.10.1 for a charged supercell's images", "known_error": "In our tests on 16 lines of oxides with a gap, 11 shifts were 0.4 to 1.5 eV above the measured ones, by 1.1 on average, and the others, which were Ti's and those of the narrow-gap Bi₂O₂Se, were up to 0.8 below them."}, "notes": ["The hole leaves the supercell charged. The screening part includes a correction of +0.62 eV for its periodic images, with the electrons' permittivity of 3.6 to 3.8 that our DFT code gives in r²SCAN.", "Counted from the valence band's top, as the known error's measurements of such crystals are too, a shift tells as much of that top as of the atom's charge. Counted from the Fermi level, as most spectra are, the line would lie higher by up to that top's real distance from the conduction band. The top is r²SCAN's, whose error differs between kinds of state, so a small shift between two crystals with unlike tops may be the functional's.", "A positive shift is a higher binding energy than the reference's. The initial-state part is from the level's depth in the ground state, and the screening part is positive where the hole is screened less well than in the reference. Satellites, vibrations and surfaces are left out.", "The level's depth is from the crystal's own cell, and the screening part from two runs of the supercell with the same settings, with the hole and without. There the hole's atom is a species of its own, and the others may have softer PAW files.", "The reference was calculated at its measured structure.", "The remaining notes are on the crystal's structure and ground state.", "The gap in r²SCAN is typically 20 to 30% too narrow, by our tests."], "values": {"binding_energy_from_the_valence_band_top_eV": 484.0, "binding_energy_shift_eV": -0.9, "initial_state_part_eV": -2.74, "screening_part_eV": 1.85, "counted_from": "the valence band's top", "reference_counted_from": "the Fermi level"}, "structure": {"cell": {"a": 5.743, "b": 9.717, "c": 3.266}, "sites": [["Ca", "4g", 0.0702, 0.3184, 0], ["Sn", "2b", 0, 0, 0.5], ["O", "4g", 0.2274, 0.0483, 0], ["O", "4h", 0.1357, 0.8073, 0.5]], "relaxed_in": "r²SCAN", "starting_structure": "a measured one from the Crystallography Open Database"}, "ground_state": {"method": "r²SCAN", "program": "our DFT code", "energy_above_hull_meV_per_atom": 0, "magnetic_order": "none"}, "run_times": {"this_property": ["Our DFT code, r²SCAN DFPT permittivity and Born charges with their ground state (14 atoms, 60 k-points, further k-points of its own for the field's response): 21 s on 16 vCPUs (Intel Xeon).", "pydefect, image-charge correction: 2 s on 4 vCPUs (AMD EPYC).", "Its runs, timed or not, include those on its reference."]}}